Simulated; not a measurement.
{"series": "Capture at the (0/-1) level of interstitials in wurtzite GaN", "what_changes": "the atom that is put in", "about": "These values are gathered from the members' own records, and the series may have further members that aren't given here. A pair of members is compared in the methods that have both. The methods disagree on it if two put it in opposite orders, each by more than any stated margin, and it's otherwise too close to tell if one is within that margin. Signs are counted likewise. A percentage is null where the mean size is within the margin. Agreement between methods doesn't show that they're right.", "quantities": [{"quantity": "the level above the valence band, in eV", "methods_and_checks": ["DFT, in supercells of 120 to 224 sites, with the screened hybrid HSE06, r²SCAN with 1/ε∞ of exact exchange (DD-r²SCAN), the middle-range hybrid HISS and plain r²SCAN. Each has its own band edges and its own curves, along the line between the two charges' minima. A small v is a vacancy. HSE06's levels passed their lab check, missing 55 measured ones, mostly in Si, Ge and GaN, by 0.13 eV on average (10% of the gap), while HISS's and r²SCAN's failed it. HSE06's differences within a host missed by 0.14 eV, nearly their own mean size, its only three in oxides were about 0.4 eV too shallow, and no gate oxide or silicon nitride was checked."], "members": [{"member": "H_i", "note": "0 is never the stable charge.", "HSE06": 2.01, "DD-r²SCAN": 2.25, "HISS": 2.4}, {"member": "N_i", "HSE06": 2.6, "DD-r²SCAN": 2.87, "HISS": 3.02, "r²SCAN": 2.05}, {"member": "F_i", "note": "0 is never the stable charge.", "HSE06": 0.68, "DD-r²SCAN": 0.96, "HISS": 1.16}, {"member": "Rh_i", "note": "Its own record has further notes.", "HSE06": 2.53, "DD-r²SCAN": 2.77, "r²SCAN": 1.96}, {"member": "Ir_i", "HSE06": 2.59, "DD-r²SCAN": 2.83, "HISS": 3.09, "r²SCAN": 2.03}]}, {"quantity": "the mean of the two charges' relaxation energies, in eV", "methods_and_checks": ["DFT, in supercells of 120 to 224 sites, with the screened hybrid HSE06, r²SCAN with 1/ε∞ of exact exchange (DD-r²SCAN), the middle-range hybrid HISS and plain r²SCAN. Each has its own band edges and its own curves, along the line between the two charges' minima. A small v is a vacancy. These missed their lab check: 20 in HSE06, mostly in GaN, were too large by 0.17 eV on average (53% of their mean), as an offset and not a factor, though changes within a host were good to 28%."], "members": [{"member": "H_i", "note": "0 is never the stable charge.", "HSE06": 0.97, "DD-r²SCAN": 1.02, "HISS": 1.13, "r²SCAN": 0.85}, {"member": "N_i", "HSE06": 0.72, "DD-r²SCAN": 0.74, "HISS": 0.78, "r²SCAN": 0.67}, {"member": "F_i", "note": "0 is never the stable charge. HSE06's, DD-r²SCAN's, HISS's and r²SCAN's rest on an extended curve.", "HSE06": 1.67, "DD-r²SCAN": 1.72, "HISS": 1.84}, {"member": "Rh_i", "note": "Its own record has further notes.", "HSE06": 0.56, "DD-r²SCAN": 0.58, "r²SCAN": 0.52}, {"member": "Ir_i", "HSE06": 0.58, "DD-r²SCAN": 0.63, "r²SCAN": 0.55}]}, {"quantity": "the classical barrier to capturing an electron, in eV, where the level is in the gap and the curves give one under 2.5", "methods_and_checks": ["DFT, in supercells of 120 to 224 sites, with the screened hybrid HSE06, r²SCAN with 1/ε∞ of exact exchange (DD-r²SCAN), the middle-range hybrid HISS and plain r²SCAN. Each has its own band edges and its own curves, along the line between the two charges' minima. A small v is a vacancy. These missed their lab check: half of 16 in HSE06 were 0.12 to 2.3 eV where the measured activation energy is under 0.09, so a high one doesn't show that the real capture is slow."], "members": [{"member": "H_i", "note": "0 is never the stable charge.", "HSE06": 0.0, "DD-r²SCAN": 0.02, "HISS": 0.04, "r²SCAN": 0.0}, {"member": "N_i", "HSE06": 0.0, "DD-r²SCAN": 0.0, "HISS": 0.02, "r²SCAN": 0.05}, {"member": "F_i", "note": "0 is never the stable charge.", "r²SCAN": 0.04}, {"member": "Rh_i", "note": "Its own record has further notes.", "HSE06": 0.01, "DD-r²SCAN": 0.06, "r²SCAN": 0.01}, {"member": "Ir_i", "HSE06": 0.0, "DD-r²SCAN": 0.02, "HISS": 0.03, "r²SCAN": 0.02}]}, {"quantity": "the classical barrier to capturing a hole, in eV, where the level is in the gap and the curves give one under 2.5", "methods_and_checks": ["DFT, in supercells of 120 to 224 sites, with the screened hybrid HSE06, r²SCAN with 1/ε∞ of exact exchange (DD-r²SCAN), the middle-range hybrid HISS and plain r²SCAN. Each has its own band edges and its own curves, along the line between the two charges' minima. A small v is a vacancy. These missed their lab check: half of 16 in HSE06 were 0.12 to 2.3 eV where the measured activation energy is under 0.09, so a high one doesn't show that the real capture is slow."], "members": [{"member": "H_i", "note": "0 is never the stable charge. r²SCAN's rests on an extended curve."}, {"member": "N_i"}, {"member": "F_i", "note": "0 is never the stable charge. HSE06's, DD-r²SCAN's, HISS's and r²SCAN's rest on an extended curve.", "DD-r²SCAN": 0.08, "HISS": 0.07}, {"member": "Rh_i", "note": "Its own record has further notes. HSE06's, DD-r²SCAN's and r²SCAN's rest on an extended curve."}, {"member": "Ir_i", "note": "HSE06's and r²SCAN's rest on an extended curve."}]}]}